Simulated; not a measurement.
{"reaction": "BHF2 → BF2 + H", "what": "Loss of H from difluoroborane as a radical, in the gas", "about": "Each species is calculated as one uncharged molecule in vacuum, in its lowest form found, whatever its form in a real solid, liquid or vapour. Molecules are chosen to fill series, and some have never been made.", "series": ["Loss of H from MHF2 as a radical, in the gas", "Loss of X from BF2X as a radical, in the gas", "Loss of H from BHZ2 as a radical, in the gas", "Loss of H from BHₙF₃₋ₙ as a radical, in the gas"], "method": {"program": "The DFT code, in Gaussian basis sets, with all electrons and scalar relativity (X2C).", "structures": "Shapes, conformers and spins were searched with the learned potential OrbMol-v2. The lowest few of each spin were then relaxed in PBE0-D3(BJ), which also gave the harmonic vibrations. That used x2c-TZVPPall on C and H, and the energies' basis on other atoms.", "energies": "Single points on those structures, each with a search for lower electronic states, in x2c-TZVPPall (quadruple zeta from K on) with added diffuse functions, and with no counterpoise correction. Open shells are unrestricted, and so is a singlet where that lowers it. Each species has the spin that is lowest in ωB97M-V, which is the main method. ωB97M(2) is a double hybrid.", "CCSD(T)": "On restricted Hartree–Fock orbitals, in x2c-TZVPPall, plus MP2's change on going to x2c-QZVPPall with added diffuse functions. Hf to Hg instead have cc-pwCVTZ-PP and cc-pwCVQZ-PP, with core potentials. The valence is correlated, with any shells just under it, and the rest is frozen. It isn't extrapolated to a complete basis.", "thermal_terms": "An ideal gas at 1 bar, of rigid rotors with PBE0-D3(BJ)'s unscaled harmonic vibrations. The entropy of modes under about 100 cm⁻¹ is damped by Grimme's formula. Only one conformer counts, so entropies and free energies of floppy molecules are rough. All the methods share these terms, and the spin–orbit shift.", "charges_and_bond_orders": "Intrinsic charges and spin populations come from the DFT code's own form of intrinsic atomic orbitals, and bond orders are Wiberg–Mayer indices in similar orbitals.", "spin_orbit_coupling": "Only degenerate radicals' first-order lowering is counted, from their PBE0 orbitals, or for a free atom from the DFT code's built-in PBE atom."}, "check_against_measurements": "This reaction counts as unchecked, as the check had too few cases like it. On 36 measured main-group bond enthalpies (nearly all to H, halogens or alkyls, and none of them to Ga or In), ωB97M-V is off by a mean of 10 kJ/mol (3.1%), and passes the marks that were set beforehand.", "check_of_the_search": "Of 139 random reactions that were searched again, with 2.5 times the effort and other random starts, 0 of 263 species and 2 of 32 saddles came out over 4 kJ/mol lower. The largest fall in a barrier was 41 kJ/mol (13%). The reaction enthalpies moved by a mean of 0.1 kJ/mol (0.04%). That leaves out 1 whose repeat hadn't ended.", "products_less_reactants": {"enthalpy_at_298_K_kJ_per_mol": {"ωB97M-V": 458.3, "PBE0-D3(BJ)": 435.2, "r²SCAN-D4": 431.7, "ωB97M(2)": 454.3, "CCSD(T)": 455.2}, "agreement": "The 5 values agree on its sign. They span 27 kJ/mol, or 6% of ωB97M-V's.", "its_parts_kJ_per_mol": {"ωB97M-V electronic energy": 480.6, "spin–orbit shift": 0.0, "PBE0-D3(BJ) zero-point energy": -28.3, "heating to 298 K": 6.0}, "PBE0-D3(BJ)_entropy_at_298_K_J_per_mol_K": 117, "ωB97M-V_Gibbs_energy_at_1_bar_kJ_per_mol": {"298 K": 424, "500 K": 399, "700 K": 374}, "D3(BJ)_dispersion's_part_of_PBE0's_value_kJ_per_mol": 0.6}, "the_broken_bond_in_PBE0-D3(BJ)": {"ligand": "H", "distances_Å": {"B–H": 1.19}, "bond_order": 0.95, "relaxed_force_constant_N_per_m": 394, "ligand's_intrinsic_charge_e": -0.02, "ligand's_Bader_charge_e": -0.61, "electronic_energy_to_part_the_unrelaxed_fragments_kJ_per_mol": 458, "their_relaxation_afterwards_kJ_per_mol": {"the rest": -1, "the ligand": 0}}, "ceilings_on_the_rate": {"method": "A rough ceiling, as no path was searched: the equilibrium constant, times the rate at which the two products would rejoin if every collision of hard spheres 5 Å across did so, and at most kT/h. A barrier to rejoining, a change of spin or the need to line up makes the real rate lower, perhaps by powers of ten. It's the forward rate alone, in the high-pressure limit, so a small molecule at a reactor's pressure can be far slower, and a surface far faster. The rates aren't checked against measurements, and an error of 10 kJ/mol changes one 8-fold at 300 °C. The methods share their entropies, whose error can be tenfold too, and isn't in the spread.", "200 °C": {"log10_of_the_rate_per_s": {"ωB97M-V": -33.8, "PBE0-D3(BJ)": -31.3, "r²SCAN-D4": -30.9, "ωB97M(2)": -33.4, "CCSD(T)": -33.5}, "spread_across_methods_in_powers_of_ten": 2.9, "in_ωB97M-V": {"set_by": "the products' parting", "ΔH_kJ_per_mol": 461, "log10_of_the_prefactor_of_exp(−ΔH/RT)_per_s": 17.0}}, "300 °C": {"log10_of_the_rate_per_s": {"ωB97M-V": -25.0, "PBE0-D3(BJ)": -22.9, "r²SCAN-D4": -22.6, "ωB97M(2)": -24.6, "CCSD(T)": -24.7}, "spread_across_methods_in_powers_of_ten": 2.4, "in_ωB97M-V": {"set_by": "the products' parting", "ΔH_kJ_per_mol": 462, "log10_of_the_prefactor_of_exp(−ΔH/RT)_per_s": 17.1}}, "400 °C": {"log10_of_the_rate_per_s": {"ωB97M-V": -18.8, "PBE0-D3(BJ)": -17.0, "r²SCAN-D4": -16.7, "ωB97M(2)": -18.4, "CCSD(T)": -18.5}, "spread_across_methods_in_powers_of_ten": 2.1, "in_ωB97M-V": {"set_by": "the products' parting", "ΔH_kJ_per_mol": 463, "log10_of_the_prefactor_of_exp(−ΔH/RT)_per_s": 17.2}}}, "species": [{"species": "BHF2", "name": "difluoroborane", "formula": "HBF2", "spin": "singlet", "starts_relaxed": {"by the learned potential": 16, "by DFT, until clearly higher": 3}, "in_PBE0-D3(BJ)": {"bonds_to_the_centre": [{"ligand": "H", "count": 1, "distances_Å": {"B–H": 1.19}, "bond_order": 0.95, "relaxed_force_constant_N_per_m": 394, "ligand's_intrinsic_charge_e": -0.02}, {"ligand": "F", "count": 2, "distances_Å": {"B–F": 1.313}, "bond_order": 1.01, "relaxed_force_constant_N_per_m": 703, "ligand's_intrinsic_charge_e": -0.35}], "angles_degrees": {"F–B–F": [118], "F–B–H": [121]}, "centre's_charge_e": {"intrinsic": 0.71, "Bader": 2.28}, "dipole_moment_D": 0.9, "highest_filled_level_eV": -10.88, "orbital_gap_eV": 10.4, "zero_point_energy_kJ_per_mol": 47.0, "entropy_at_298_K_J_per_mol_K": 245, "strongest_harmonic_infrared_bands_[cm⁻¹,km/mol]": [[538, 21], [924, 66], [1184, 118], [1438, 402], [2694, 94]], "atoms_Å": "B 0.000 0.000 0.000; H 0.320 -0.721 -0.891; F -0.022 1.303 -0.160; F -0.341 -0.484 1.172"}}, {"species": "BF2", "name": "boron difluoride", "formula": "BF2", "spin": "doublet", "⟨S²⟩_in_ωB97M-V": 0.751, "starts_relaxed": {"by the learned potential": 8, "by DFT, until clearly higher": 3}, "in_PBE0-D3(BJ)": {"bonds_to_the_centre": [{"ligand": "F", "count": 2, "distances_Å": {"B–F": 1.306}, "bond_order": 1.06, "relaxed_force_constant_N_per_m": 706, "ligand's_intrinsic_charge_e": -0.33}], "angles_degrees": {"F–B–F": [121]}, "centre's_charge_e": {"intrinsic": 0.66, "Bader": 1.71}, "centre's_intrinsic_spin_population": 0.91, "dipole_moment_D": 0.26, "highest_filled_level_eV": -7.28, "orbital_gap_eV": 5.02, "zero_point_energy_kJ_per_mol": 18.8, "entropy_at_298_K_J_per_mol_K": 247, "strongest_harmonic_infrared_bands_[cm⁻¹,km/mol]": [[521, 23], [1172, 109], [1442, 375]], "atoms_Å": "B 0.000 0.000 0.000; F 0.551 0.352 -1.131; F 0.656 -0.706 0.882"}}, {"species": "H", "name": "hydrogen atom", "formula": "H", "smiles": "[H]", "spin": "doublet", "⟨S²⟩_in_ωB97M-V": 0.75}], "run_times": ["search over shapes, conformers and spins, with the learned potential OrbMol-v2, 2 runs (3 to 4 atoms): 7 to 13 s each on 4 vCPUs (AMD EPYC).", "PBE0-D3(BJ) relaxations and vibrations, in the DFT code, 3 runs (1 to 4 atoms): 4 to 25 s each on 4 vCPUs (AMD EPYC, Intel Xeon).", "single points in four functionals, with PBE0's charges and bond orders, in the DFT code, 3 runs (1 to 4 atoms): 7 to 22 s each on 4 vCPUs (AMD EPYC, Intel Xeon).", "CCSD(T) in a triple-zeta basis, and MP2 in a quadruple-zeta one, in the DFT code, 3 runs (1 to 4 atoms): 2 to 11 s each on 4 vCPUs (AMD EPYC).", "PBE0-D3(BJ) single points of the two unrelaxed fragments, in the DFT code (3 atoms): 8 s on 4 vCPUs (AMD EPYC)."]}